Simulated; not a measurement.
{"formula": "C9H12Br2CuN4O3", "space_group": "P-1", "property": "relaxed structure and formation energy", "method": {"name": "r²SCAN+rVV10", "program": "dft", "known_error": "On molecular and organic crystals with hydrogen in our tests, none with a Hubbard U, it put 14 formation energies 0.1 eV per atom below their measured enthalpies, and made volumes 5% too small, on average. Its competing phases and elements may have used any of our builds. Put on one zero, their energies agreed within 0.13 meV per atom in nine of ten, but about one magnetic run in fifty ended in another state."}, "notes": ["The hull is built from a list of measured and predicted phases of these elements, in the same method. Most of those were relaxed by a learned potential and then loosely by DFT, which in a few left the potential's cell as it was.", "In our tests the cohesive energies of 22 transition metals missed by 0.4 eV per atom on average, and a compound carries its elements' errors in proportion.", "The formation energy leaves out zero-point energy, which matters with so much hydrogen, and in our tests those of compounds rich in N–H bonds lay 0.06 to 0.19 eV per atom below their measured enthalpies.", "The cohesive energy is relative to free atoms, and not to free molecules.", "An organic compound can lie far above the hull and still keep, since its bonds change only over high barriers.", "The groups are judged by their atoms' distances, and leave out bonds to metals.", "A label such as C1 counts that element's sites, in the structure's order.", "The formation energy is relative to fcc Cu, graphite, O₂ molecules, N₂ molecules, H₂ molecules and solid Br₂.", "Our list of phases has no other structure of this formula, so none was compared.", "r²SCAN binds monovalent Cu in oxides too weakly against divalent Cu and the metal, by about 0.1 eV for each Cu atom in our test against measurement. So it makes Cu₂O unstable against CuO and Cu, though the real one is stable. r²SCAN binds monovalent Cu in halides too weakly against divalent Cu and the metal, by 0.3 to 0.5 eV for each Cu atom in our tests against measurement. So it makes the real CuCl, CuBr and CuI unstable, and halides with less Cu too stable.", "Without a U, the gap in r²SCAN+rVV10 of a compound with moments on an open d shell can be several times too narrow.", "r²SCAN+rVV10 can choose the wrong magnetic order, or give one to a crystal that really has none."], "caution": "Some of these results are doubtful; see the notes after them.", "values": {"formation_energy_eV_per_atom": -0.313, "energy_above_hull_meV_per_atom": 213, "cohesive_energy_eV_per_atom": 4.58, "band_gap_eV": 1.23, "gap_is_direct": false, "least_direct_gap_eV": 1.27, "density_g_per_cm3": 2.32, "volume_Å3_per_atom": 10.34, "magnetic_order": "antiferromagnetic", "kind_of_order_is_decided_in_this_method": false, "net_moment_μB_per_formula_unit": 0.0, "covalent_groups_of_non_metals_per_formula_unit": {"C9H12N4O3": 1}, "dimensions_of_bonding": 0, "is_polar": false, "nearest_neighbours_Å": {"O–H": 0.98, "N–H": 1.02, "C–H": 1.08, "C–O": 1.26, "C–N": 1.29, "C–C": 1.37, "Cu–O": 1.89, "H–Br": 2.2}, "neighbours": {"Cu": "2 O at 1.89 and 1.97 Å, 1 N at 1.97 Å and 2 Br at 2.44 and 2.65 Å [CuO₂NBr₂ square pyramid]", "C1": "1 O at 1.29 Å and 2 C at 1.43 Å", "C2": "1 N at 1.33 Å and 2 C at 1.43 and 1.48 Å", "C3": "1 O at 1.26 Å and 2 N at 1.33 and 1.37 Å", "C4 and C8": "3 C at 1.37 to 1.50 Å", "C5 and C7": "1 H at 1.08 to 1.09 Å, 1 N at 1.29 to 1.35 Å and 1 C at 1.37 to 1.44 Å (N–C–C 120 to 123°)", "C6": "3 H at 1.09 Å and 1 C at 1.48 Å", "C9": "2 H at 1.09 Å (107° apart), 1 O at 1.44 Å and 1 C at 1.50 Å (O–C–C 113°)", "O1 and O2": "1 C at 1.26 to 1.29 Å and 1 Cu at 1.89 to 1.97 Å (C–O–Cu 113 to 128°)", "O3": "1 H at 0.98 Å and 1 C at 1.44 Å", "N1": "1 C at 1.29 Å, 1 N at 1.35 Å (C–N–N 119°) and 1 Cu at 1.97 Å", "N2": "1 H at 1.05 Å, 1 N at 1.35 Å and 1 C at 1.37 Å (N–N–C 115°)", "N3": "2 H at 1.02 Å (117° apart) and 1 C at 1.33 Å", "N4": "1 H at 1.04 Å and 2 C at 1.33 and 1.35 Å (C–N–C 125°)", "H1 and H5": "1 N at 1.02 Å, facing 1 Br at 2.43 to 2.48 Å (N–H···Br 143 to 169°)", "H2": "1 N at 1.04 Å, facing 1 Br at 2.20 Å (N–H···Br 165°)", "H3": "1 N at 1.05 Å, facing 1 O at 1.69 Å (N–H···O 170°)", "H4, H6, H7, H8, H9, H10 and H12": "1 C at 1.08 to 1.09 Å", "H11": "1 O at 0.98 Å, facing 1 Br at 2.36 Å (O–H···Br 166°)", "Br1 and Br2": "1 H at 2.20 to 2.36 Å (bonded to another atom) and 1 Cu at 2.44 to 2.65 Å"}, "shortest_distances_of_other_pairs_Å": {"Cu–C": 2.71}, "lowest_mixture_of_other_formulas": [{"formula": "NH4Br", "space_group": "P-43m", "share_of_atoms": 0.387, "formation_energy_eV_per_atom": -0.6, "structure_is_from": "the Materials Project"}, {"formula": "C", "share_of_atoms": 0.226}, {"formula": "C3H3O3N3", "space_group": "C2/c", "share_of_atoms": 0.194, "formation_energy_eV_per_atom": -0.711, "structure_is_from": "the Materials Project"}, {"formula": "NH4HCO3", "space_group": "Pccn", "share_of_atoms": 0.161, "formation_energy_eV_per_atom": -0.965, "structure_is_from": "the Materials Project"}, {"formula": "Cu", "share_of_atoms": 0.032}], "energy_above_that_mixture_meV_per_atom": 213}, "structure": {"cell": {"a": 7.5, "b": 8.684, "c": 10.546, "alpha": 95.03, "beta": 97.17, "gamma": 108.29}, "sites": [["Cu", "2i", 0.228, 0.2323, 0.1845], ["C", "2i", 0.0219, 0.9603, 0.3028], ["C", "2i", 0.0284, 0.8578, 0.4007], ["C", "2i", 0.0957, 0.3409, 0.9705], ["C", "2i", 0.1559, 0.0705, 0.7791], ["C", "2i", 0.1746, 0.9786, 0.8841], ["C", "2i", 0.2089, 0.875, 0.4845], ["C", "2i", 0.3012, 0.2888, 0.6602], ["C", "2i", 0.3174, 0.1989, 0.7593], ["C", "2i", 0.4932, 0.754, 0.1552], ["O", "2i", 0.1811, 0.0707, 0.2969], ["O", "2i", 0.252, 0.3676, 0.043], ["O", "2i", 0.3774, 0.8499, 0.1921], ["N", "2i", 0.0344, 0.86, 0.9088], ["N", "2i", 0.0622, 0.7796, 0.0097], ["N", "2i", 0.0784, 0.426, 0.874], ["N", "2i", 0.1312, 0.2573, 0.5853], ["H", "2i", 0.0457, 0.5899, 0.1853], ["H", "2i", 0.1273, 0.3277, 0.5108], ["H", "2i", 0.1906, 0.816, 0.0739], ["H", "2i", 0.1855, 0.8003, 0.5624], ["H", "2i", 0.1959, 0.5147, 0.8579], ["H", "2i", 0.284, 1.0033, 0.5227], ["H", "2i", 0.3019, 0.8357, 0.4264], ["H", "2i", 0.3118, 0.011, 0.9461], ["H", "2i", 0.4189, 0.3869, 0.6381], ["H", "2i", 0.4125, 0.6283, 0.1638], ["H", "2i", 0.4502, 0.9669, 0.209], ["H", "2i", 0.4903, 0.2408, 0.946], ["Br", "2i", 0.1924, 0.4668, 0.3485], ["Br", "2i", 0.4366, 0.7465, 0.789]], "relaxed_in": "r²SCAN+rVV10", "before_relaxation": {"source": "a measured one from the Crystallography Open Database", "space_group": "P-1", "cell": {"a": 7.576, "b": 8.761, "c": 10.815, "alpha": 92.96, "beta": 97.88, "gamma": 108.71}, "sites": [["Cu", "2i", 0.2345, 0.2285, 0.185], ["C", "2i", 0.0213, 0.9534, 0.2997], ["C", "2i", 0.0263, 0.8524, 0.3985], ["C", "2i", 0.1012, 0.3416, 0.9739], ["C", "2i", 0.1533, 0.0707, 0.7776], ["C", "2i", 0.1708, 0.9764, 0.8814], ["C", "2i", 0.2024, 0.8646, 0.4819], ["C", "2i", 0.3027, 0.2842, 0.6566], ["C", "2i", 0.3174, 0.1952, 0.7558], ["C", "2i", 0.4942, 0.7559, 0.1541], ["O", "2i", 0.1829, 0.0569, 0.2888], ["O", "2i", 0.2549, 0.3643, 0.0434], ["O", "2i", 0.3915, 0.8557, 0.1695], ["N", "2i", 0.0296, 0.8607, 0.9059], ["N", "2i", 0.0558, 0.7772, 0.0064], ["N", "2i", 0.0843, 0.4275, 0.8789], ["N", "2i", 0.1346, 0.2571, 0.5851], ["H", "2i", 0.0239, 0.5915, 0.1671], ["H", "2i", 0.1305, 0.3152, 0.5237], ["H", "2i", 0.1636, 0.7984, 0.0535], ["H", "2i", 0.1729, 0.7998, 0.55], ["H", "2i", 0.1816, 0.5025, 0.863], ["H", "2i", 0.267, 0.9756, 0.5146], ["H", "2i", 0.2818, 0.8265, 0.4354], ["H", "2i", 0.2878, 0.0001, 0.932], ["H", "2i", 0.4094, 0.3632, 0.639], ["H", "2i", 0.4194, 0.6466, 0.1663], ["H", "2i", 0.4504, 0.9293, 0.2246], ["H", "2i", 0.4808, 0.2451, 0.9314], ["Br", "2i", 0.1836, 0.4538, 0.341], ["Br", "2i", 0.4347, 0.7382, 0.7826]]}}, "measured": ["Measured at 298 K: a = 7.576 Å, b = 8.761 Å, c = 10.815 Å, α = 92.96°, β = 97.88° and γ = 108.71° (Poleti et al., Acta Crystallographica C, 2003; COD 2013189). The relaxed volume is 4.3% smaller. In the measured cell, the relaxed fractional coordinates put every atom but H within 0.29 Å of its measured place, and every H within 0.38 Å. A measured place of H is often rough, above all where it was found with X-rays, which hardly see H and put it too near the atom that it is bonded to."], "notes_on_the_results": {"notes": ["DFT reaches this structure both by itself and after a learned potential has taken the relaxation's first steps. No distortion of lower symmetry was looked for, except any that an order of spins or orbitals brings, so the crystal may be unstable against one.", "The lowest orders that were compared lie within 1 meV per magnetic atom of each other, so in this method the crystal would order only below about 10 K, if at all, unless other pairs of spins couple more strongly.", "The strongest bonds, judged by their lengths, form separate CuC₉O₃N₄H₁₂Br₂ groups, and the shortest contact between those is O–H at 1.69 Å. Between atoms other than H it is O–N at 2.72 Å.", "The magnetic order is undecided, since the lowest states are too close to rank with confidence.", "The band gap is indirect, from Γ to the zone-boundary point k = (0.5, −0.5, 0). The least direct gap lies at the zone-boundary point k = (0.5, 0, 0). Here k is in the reciprocal axes of the conventional cell."]}, "run_times": {"relaxation_and_ground_state": ["The learned potential PET-MAD, first guess at the structure, which DFT may not use (62 atoms): 49 s on 4 vCPUs (AMD EPYC).", "r²SCAN+rVV10 single point, 25 runs: from 6 s (62 atoms, 12 k-points, light settings) to 23 s (62 atoms, 18 k-points, spin-polarised) on 16 vCPUs (AMD EPYC), summing to 6.3 min.", "r²SCAN+rVV10 relaxation, 5 runs (62 atoms, spin-polarised): from 21 s (18 k-points, 2 steps) to 97 s (60 k-points, 2 steps) on 16 vCPUs (AMD EPYC), summing to 4.7 min.", "r²SCAN+rVV10 single point with band energies, 2 runs (62 atoms, 60 k-points, spin-polarised): 2.5 min (bands at 60 k-points) and 2.8 min (bands at 77 k-points) on 16 vCPUs (AMD EPYC).", "Together these used 4.4 vCPU-hours."]}}